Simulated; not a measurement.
{"formula": "ZnAl2S4", "space_group": "Fd-3m", "property": "self-trapping of a carrier as a small polaron", "of": {"carrier": "electron"}, "method": {"name": "r²SCAN supercell at one k-point, searched from several distortions in PBEsol, with the carrier's self-interaction avoided by taking its energy from an orbital of the distorted, neutral cell and its forces from a run with a twentieth of it", "program": "VASP 6.6.1, with our DFT code for the permittivities", "known_error": "In 34 cases in oxides and halides, of which only three were free holes, it agreed with measurement on whether a carrier traps itself."}, "notes": ["A starting distortion around a single atom was calculated for Al and Zn, and for no other element.", "The remaining notes are on the crystal's structure and ground state.", "The gap in r²SCAN is typically 20 to 30% too narrow, by our tests."], "values": {"trapping_energy_eV": 0.0}, "structure": {"origin_choice": 2, "cell": {"a": 10.017}, "sites": [["Zn", "8a", 0.125, 0.125, 0.125], ["Al", "16d", 0.5, 0.5, 0.5], ["S", "32e", 0.2593, 0.2593, 0.2593]], "relaxed_in": "r²SCAN", "starting_structure": "a measured one from the Crystallography Open Database"}, "ground_state": {"method": "r²SCAN", "program": "our DFT code", "energy_above_hull_meV_per_atom": 0, "magnetic_order": "none"}, "notes_on_the_results": {"notes": ["The supercell has 56 atoms, and its images lie 10.0 Å apart. In that cell, at one mean-value k-point, away from Γ, VASP relaxed three starting distortions with PBEsol, in which none bound the electron, and then the likeliest of them with r²SCAN. In r²SCAN, at that k-point, the undistorted cell's lowest empty orbital is 39% on Al, 37% on Zn and 24% on S, counting only what lies within spheres about the atoms, which would miss much of it if it is s-like.", "No self-trapped electron was found. From the likeliest starting structure it spread too far to count as localised in both functionals, even when the forces that it exerts on the atoms were artificially increased. So the trapping energy is given as 0. A large polaron, wider than the cell, isn't ruled out."]}, "run_times": {"this_property": ["Our DFT code, r²SCAN single point (14 atoms, 4×4×4 k-mesh): 5 s on 4 vCPUs (Intel Xeon).", "Our DFT code, r²SCAN DFPT Γ-point phonons, permittivity and Born charges with their ground state (14 atoms, 4×4×4 k-mesh, further k-points of its own for the field's response): 23 s on 16 vCPUs (Intel Xeon).", "pydefect, finite-size charge corrections: 3 s on 4 vCPUs (AMD EPYC)."]}}